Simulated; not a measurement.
{"formula": "KNa2YCl6", "space_group": "R3", "property": "spin–orbit splittings at the band edges", "method": {"name": "r²SCAN with spin–orbit coupling", "program": "dft", "known_error": "In our tests on 11 semiconductors with no atom heavier than tellurium, r²SCAN's split-off energies were typically 5% under the measured ones (in Carrier and Wei, arXiv:cond-mat/0403409), while its gaps are usually too narrow, and its spin splittings have had only one test against measurement (Sakano et al., arXiv:1205.3005)."}, "notes": ["The bands, and so the gap, were made self-consistent with spin–orbit coupling, with no atom moved.", "Coordinates of k are in the reciprocal axes of the conventional cell.", "The remaining notes are on the crystal's structure and ground state.", "The gap of a halide in r²SCAN+rVV10 is typically 25 to 35% too narrow, by our tests."], "structure": {"cell": {"a": 7.047, "c": 19.111}, "sites": [["K", "3a", 0, 0, 0], ["Na", "3a", 0, 0, 0.1998], ["Na", "3a", 0, 0, 0.7129], ["Y", "3a", 0, 0, 0.5174], ["Cl", "9b", 0.0164, 0.3374, 0.1138], ["Cl", "9b", 0.0722, 0.7139, 0.2735]], "relaxed_in": "r²SCAN+rVV10", "starting_structure": "a calculated one from the Alexandria database"}, "values": {"r²SCAN_gap_without_the_coupling_eV": 5.91, "r²SCAN_gap_with_the_coupling_eV": 5.88, "valence_top_at": "near k = (0.39, −0.36, 0.54)", "conduction_bottom_at": "near k = (0.39, −0.03, 0.08)", "valence_spin_splitting_meV": 21, "valence_spin_splitting_coefficient_α_eV_Å": 0.1, "conduction_spin_splitting_meV": 22}, "ground_state": {"method": "r²SCAN+rVV10", "program": "dft", "energy_above_hull_meV_per_atom": 27, "magnetic_order": "none"}, "notes_on_the_results": {"notes": ["Without the coupling, neither edge is a threefold level that lies clear of the other bands, so no split-off energy is given.", "Spins at the valence edge: the band's two branches lie 21 meV apart. The edge lies 0.200 Å⁻¹ from the zone-boundary point k = (0, 0.5, 1), where time reversal makes them meet, and 11 meV higher than the band there. Near that point they part by 2αk, with a linear coefficient α of 0.10 eV Å roughly along [1 2 0] and next to nothing across it. The spins keep mostly to one axis, roughly along [2 3 1]. Their component along it makes up 98% of their squared length, with each direction of k weighted by its splitting squared. The points that are equivalent to it, or nearly, have other axes, and over them all the share is 57%. Rashba's pattern makes up 32% of the spins' squared length, with the same weights.", "Spins at the conduction edge: the band's two branches lie 22 meV apart. The edge lies 0.190 Å⁻¹ from the zone-boundary point k = (0.5, 0, 0.5), where time reversal makes them meet, and 16 meV lower than the band there. The mean of the two branches is lower at the edge too, and without the coupling the edge already lies 0.22 Å⁻¹ from that point. So it has been moved by something besides the splitting, and no linear coefficient describes it. Close to that point the band's branches part by 2αk, with α of 0.12 eV Å roughly along [2 1 0], under 0.05 roughly along [0 2 1], and next to nothing at right angles to both, which doesn't count as the edge's."]}, "run_times": {"this_property": ["r²SCAN single point, 2 runs (10 atoms): 9 s (50 k-points) and 17 s (162 k-points) on 4 vCPUs (Intel Xeon).", "r²SCAN single point with band energies, 3 runs (10 atoms, 50 k-points): from 13 s (bands at 30 k-points) to 17 s (bands at 42 k-points) on 4 vCPUs (Intel Xeon), summing to 45 s.", "r²SCAN+SOC single point with band energies (10 atoms, 50 k-points, with a search for the band edges over many further k-points): 45 s on 16 vCPUs (Intel Xeon).", "Together these used 17 vCPU-minutes."]}}